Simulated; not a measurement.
{"formula": "Rh3ZnIn3", "space_group": "R-3m", "property": "magnetic ground state among collinear orders", "method": {"name": "r²SCAN", "program": "dft", "known_error": "On metals with no moment on V to Ni or in an f shell in our tests, it told rightly whether a magnet has a net moment or is an antiferromagnet in 4 of 7, gave moments to 7 of 18 that have no magnetic order, and made weak magnets' moments several times too large. Its competing phases and elements may have used any of our builds. Put on one zero, their energies agreed within 0.13 meV per atom in nine of ten, but about one magnetic run in fifty ended in another state."}, "notes": ["The moments are spins alone, and a site's is that within a sphere whose radius is about 0.4 of its atom's shortest bond.", "The polarisation is averaged over about 0.1 eV."], "caution": "Some of these results are doubtful; see the notes after them.", "values": {"magnetic_order": "ferromagnetic", "kind_of_order_is_decided_in_this_method": true, "net_moment_μB_per_formula_unit": 0.51, "magnetisation_T": 0.048, "site_moments_μB": {"Rh": 0.16}, "spin_polarisation_at_fermi_level_percent": 22, "list_of_orders": [{"order": "parallel spins", "energy_meV_per_magnetic_atom": 0}, {"order": "no moments", "energy_meV_per_magnetic_atom": 4.4}]}, "structure": {"cell": {"a": 8.815, "c": 5.479}, "sites": [["Rh", "9d", 0.5, 0, 0.5], ["Zn", "3a", 0, 0, 0], ["In", "9e", 0.5, 0, 0]], "relaxed_in": "r²SCAN", "starting_structure": "a calculated one from the Alexandria database"}, "ground_state": {"method": "r²SCAN", "program": "dft", "energy_above_hull_meV_per_atom": 38}, "notes_on_the_results": {"notes": ["By their coarse meshes of k-points, the list's energies can be several meV off.", "DFT often gives a metal weak moments that the real one lacks, so this one's may not be real.", "This is the lowest state found from seven collinear starts. The list's distances and energies, per Rh, are from rougher runs with fewer k-points, on the structure relaxed from parallel spins. With the full k-points, and relaxed only where that promised a gain, the best other state lies 5.2 meV per Rh higher."]}}